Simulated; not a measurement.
{"formula": "GdB3O6", "space_group": "C2/c", "property": "phonon spectrum", "method": {"name": "harmonic phonons by finite displacements in r²SCAN", "program": "The DFT code for the forces and phonopy 4.13 for the interpolation, with our own scripts for the force constants and sums", "known_error": "In our tests of r²SCAN on magnetic insulators, mostly with a U, the highest optical frequency at Γ, without any longitudinal shift, was typically 1% from the measured one and at worst 35% (17 crystals), and the entropy, which lacks the spins' part, up to 22% too low (4)."}, "notes": ["The force constants are from frozen waves at 6 distinct wavevectors, on a superlattice that is at least 12 Å across.", "The LO–TO splitting is from Born charges and ε∞ found by perturbation theory with PBEsol, on the crystal as relaxed in PBEsol, so the longitudinal modes and the highest frequency are less sure than the rest.", "The optical frequencies at Γ are without the shift of the longitudinal modes.", "The sums over the modes are given whether or not the crystal survives to each temperature, and leave out anharmonicity, thermal expansion and the spins' part.", "An instability between the calculated wavevectors could be missed, as could a weak one to a uniform strain.", "The Debye temperature is that of a Debye spectrum with the same mean frequency, and can lie far from the usual one, which rests on the sound waves.", "The dispersion's lines are in the reciprocal axes of the conventional cell, and run from Γ up to the wave that doubles the primitive cell. A point with * is interpolated, which is least sure for the lowest branches, and can make a real mode imaginary. At ζ = 0 the longitudinal modes have their shift for that direction.", "Wavevectors q are in the reciprocal axes of the conventional cell.", "The remaining notes are on the crystal's structure and ground state.", "The gap in r²SCAN is typically 20 to 30% too narrow, by our tests.", "r²SCAN can choose the wrong magnetic order, or give one to a crystal that really has none."], "caution": "Some of these results are doubtful; see the notes after them.", "structure": {"cell": {"a": 9.686, "b": 8.031, "c": 6.251, "beta": 126.31}, "sites": [["Gd", "4e", 0, 0.2021, 0.25], ["B", "4e", 0, 0.7794, 0.25], ["B", "8f", 0.2255, 0.4354, 0.0879], ["O", "8f", 0.1014, 0.3136, -0.0048], ["O", "8f", 0.1048, 0.1106, 0.7079], ["O", "8f", 0.2009, 0.408, 0.5046]], "relaxed_in": "r²SCAN", "starting_structure": "a measured one from the Crystallography Open Database"}, "values": {"has_imaginary_modes": null, "highest_frequency_cm-1": 1563, "optical_frequencies_at_gamma_cm-1": [99, 100, 137, 140, 147, 173, 178, 180, 181, 204, 208, 214, 218, 246, 258, 260, 302, 306, 338, 360, 366, 369, 453, 495, 519, 523, 532, 548, 548, 587, 612, 614, 637, 668, 669, 754, 756, 768, 776, 812, 818, 885, 936, 937, 964, 1056, 1092, 1106, 1112, 1170, 1197, 1218, 1300, 1400, 1420, 1429, 1440], "highest_longitudinal_frequency_at_gamma_cm-1": 1563, "frequencies_at_zone_boundary_cm-1": {"q = (1, 0, 0)": [18, 86, 90, 112, 115, 117, 143, 159, 177, 181, 184, 186, 207, 209, 217, 225, 227, 230, 241, 295, 314, 341, 365, 403, 406, 462, 507, 521, 521, 525, 535, 547, 558, 622, 624, 629, 677, 703, 718, 732, 789, 805, 814, 826, 898, 931, 945, 961, 1089, 1102, 1113, 1144, 1172, 1178, 1197, 1365, 1395, 1403, 1404, 1547], "q = (1/2, 1/2, 0)": [63, 80, 92, 95, 122, 125, 147, 169, 174, 178, 191, 197, 203, 211, 215, 216, 237, 240, 260, 275, 305, 328, 346, 355, 447, 457, 495, 508, 523, 537, 567, 572, 582, 585, 617, 619, 692, 692, 704, 711, 763, 767, 879, 886, 914, 914, 950, 954, 1038, 1093, 1111, 1126, 1195, 1201, 1261, 1280, 1406, 1410, 1443, 1521], "q = (1/2, 1/2, 1/2)": [85, 96, 102, 126, 129, 138, 142, 149, 155, 170, 187, 193, 205, 209, 210, 232, 242, 242, 288, 290, 319, 345, 352, 354, 378, 456, 508, 514, 528, 533, 539, 559, 561, 618, 624, 625, 677, 689, 743, 754, 774, 786, 810, 827, 905, 934, 943, 974, 1078, 1088, 1120, 1125, 1178, 1180, 1224, 1319, 1410, 1411, 1449, 1482], "q = (1, 0, 1/2)": [88, 88, 118, 118, 129, 129, 145, 145, 172, 172, 192, 192, 201, 201, 227, 227, 262, 262, 282, 282, 304, 304, 340, 340, 433, 433, 504, 504, 534, 534, 572, 572, 587, 587, 616, 616, 697, 697, 714, 714, 758, 758, 883, 883, 925, 925, 958, 958, 1063, 1063, 1112, 1112, 1210, 1210, 1257, 1257, 1397, 1397, 1465, 1465], "q = (0, 0, 1/2)": [102, 102, 115, 115, 132, 132, 148, 148, 182, 182, 195, 195, 198, 198, 210, 210, 251, 251, 282, 282, 311, 311, 357, 357, 436, 436, 501, 501, 522, 522, 572, 572, 586, 586, 614, 614, 701, 701, 717, 717, 763, 763, 883, 883, 909, 909, 948, 948, 1050, 1050, 1134, 1134, 1202, 1202, 1285, 1285, 1402, 1402, 1454, 1454]}, "dispersion_cm-1": {"(ζ, 0, 0)": {"ζ = 0": [0, 0, 0, 99, 99, 137, 140, 159, 173, 178, 181, 186, 204, 208, 218, 233, 258, 260, 261, 302, 310, 338, 360, 366, 369, 453, 497, 523, 532, 536, 548, 548, 587, 614, 631, 637, 668, 671, 754, 756, 768, 776, 812, 818, 909, 936, 937, 1008, 1056, 1092, 1106, 1113, 1197, 1218, 1300, 1311, 1400, 1420, 1429, 1440], "ζ = 1/2*": [65, 81, 98, 113, 123, 138, 162, 166, 174, 175, 176, 186, 204, 213, 214, 222, 242, 250, 269, 279, 307, 314, 343, 360, 429, 441, 498, 509, 524, 534, 574, 578, 587, 590, 608, 620, 689, 689, 715, 732, 747, 777, 876, 877, 906, 925, 950, 952, 1039, 1088, 1114, 1134, 1198, 1200, 1249, 1336, 1396, 1397, 1424, 1504], "ζ = 1": [18, 86, 90, 112, 115, 117, 143, 159, 177, 181, 184, 186, 207, 209, 217, 225, 227, 230, 241, 295, 314, 341, 365, 403, 406, 462, 507, 521, 521, 525, 535, 547, 558, 622, 624, 629, 677, 703, 718, 732, 789, 805, 814, 826, 898, 931, 945, 961, 1089, 1102, 1113, 1144, 1172, 1178, 1197, 1365, 1395, 1403, 1404, 1547]}, "(0, ζ, 0)": {"ζ = 0": [0, 0, 0, 99, 99, 137, 140, 147, 173, 180, 181, 195, 208, 214, 218, 244, 246, 258, 260, 306, 306, 342, 360, 366, 373, 453, 495, 519, 523, 532, 548, 548, 592, 612, 614, 637, 668, 669, 754, 757, 768, 781, 818, 834, 885, 936, 937, 964, 1092, 1106, 1107, 1112, 1170, 1197, 1218, 1301, 1400, 1429, 1440, 1563], "ζ = 1/2*": [22, 82, 102, 105, 126, 134, 145, 156, 157, 183, 188, 190, 202, 211, 215, 226, 239, 249, 250, 295, 316, 346, 349, 365, 388, 452, 505, 521, 525, 533, 536, 549, 580, 612, 624, 638, 672, 682, 733, 753, 777, 791, 808, 833, 895, 935, 935, 969, 1088, 1108, 1112, 1122, 1179, 1180, 1204, 1338, 1403, 1413, 1422, 1555], "ζ = 1": [18, 86, 90, 112, 115, 117, 143, 159, 177, 181, 184, 186, 207, 209, 217, 225, 227, 230, 241, 295, 314, 341, 365, 403, 406, 462, 507, 521, 521, 525, 535, 547, 558, 622, 624, 629, 677, 703, 718, 732, 789, 805, 814, 826, 898, 931, 945, 961, 1089, 1102, 1113, 1144, 1172, 1178, 1197, 1365, 1395, 1403, 1404, 1547]}, "(0, 0, ζ)": {"ζ = 0": [0, 0, 0, 99, 99, 137, 140, 148, 173, 178, 181, 204, 208, 210, 218, 245, 250, 258, 260, 302, 311, 338, 360, 366, 369, 453, 496, 523, 525, 532, 548, 548, 587, 614, 614, 637, 668, 685, 754, 756, 768, 776, 812, 818, 885, 936, 937, 1003, 1056, 1092, 1106, 1115, 1197, 1218, 1269, 1300, 1418, 1420, 1429, 1440], "ζ = 1/4*": [65, 68, 103, 105, 111, 132, 144, 167, 174, 177, 180, 199, 204, 205, 224, 233, 239, 241, 259, 293, 316, 337, 352, 364, 392, 477, 480, 506, 524, 534, 547, 571, 581, 603, 605, 650, 666, 692, 731, 748, 755, 771, 836, 866, 888, 934, 936, 984, 1053, 1065, 1118, 1133, 1196, 1214, 1273, 1294, 1405, 1410, 1441, 1454], "ζ = 1/2": [102, 102, 115, 115, 132, 132, 148, 148, 182, 182, 195, 195, 198, 198, 210, 210, 251, 251, 282, 282, 311, 311, 357, 357, 436, 436, 501, 501, 522, 522, 572, 572, 586, 586, 614, 614, 701, 701, 717, 717, 763, 763, 883, 883, 909, 909, 948, 948, 1050, 1050, 1134, 1134, 1202, 1202, 1285, 1285, 1402, 1402, 1454, 1454]}}, "density_of_states": {"bin_width_cm-1": 100, "percent_of_modes": [4, 16, 13, 8, 4, 11, 7, 7, 4, 6, 3, 6, 3, 2, 5, 1]}, "mean_frequency_cm-1": 604, "mean_frequency_by_element_cm-1": {"Gd": 130, "B": 886, "O": 542}, "debye_temperature_of_the_mean_frequency_K": 1159, "widest_gap_cm-1": 29, "branch_groups": [{"branches": 48, "range_cm-1": [0, 1009], "kinetic_energy_percent": {"O": 65, "B": 23, "Gd": 12}}, {"branches": 4, "range_cm-1": [1038, 1145], "kinetic_energy_percent": {"O": 60, "B": 40}}, {"branches": 4, "range_cm-1": [1170, 1365], "kinetic_energy_percent": {"B": 66, "O": 34}}, {"branches": 4, "range_cm-1": [1394, 1563], "kinetic_energy_percent": {"B": 70, "O": 30}}], "zero_point_energy_meV_per_atom": 112.4, "vibrational_free_energy_meV_per_atom": {"50 K": 112, "100 K": 111, "200 K": 105, "298 K": 94, "600 K": 31, "1000 K": -100}, "vibrational_entropy_J_per_K_mol_atoms": {"50 K": 0.8, "100 K": 3.3, "200 K": 8.7, "298 K": 13.6, "600 K": 25.7, "1000 K": 36.8}, "isochoric_heat_capacity_J_per_K_mol_atoms": {"50 K": 2.0, "100 K": 5.5, "200 K": 10.5, "298 K": 14.1, "600 K": 20.2, "1000 K": 22.9}, "isochoric_specific_heat_at_298_K_J_per_g_K": 0.494, "mean_on_site_force_constant_N_per_m": {"Gd": 201, "B": 594, "O": 396}, "rms_displacement_along_one_axis_at_298_K_Å": null, "rms_displacement_along_one_axis_at_0_K_Å": null, "rms_displacement_by_axis_at_298_K_Å": null}, "ground_state": {"method": "r²SCAN", "program": "dft", "energy_above_hull_meV_per_atom": 2, "magnetic_order": "ferromagnetic", "kind_of_order_is_decided_in_this_method": false}, "notes_on_the_results": {"notes": ["The zone's boundary is listed only where a wave doubles the cell. The softest mode there has 51% of its kinetic energy on O and 44% on Gd, and moves the atoms mostly along a. O moves furthest.", "A mode at Γ or on the zone's boundary is too soft, beside the calculation's noise, to be sure of its frequency or that it's real, so the displacements are unsettled and may be far off, and the sums at 50 to 200 K are less sure than the rest.", "The forces are those of its calculated ferromagnetic order at 0 K.", "The remaining notes are on the crystal's structure and ground state.", "The magnetic order is undecided, since the lowest states are too close to rank with confidence.", "The gap depends on the order: in r²SCAN and on the same k-points, another state, with opposed spins and no net moment, has a gap that is 0.08 eV wider."]}, "run_times": {"this_property": ["r²SCAN single point (20 atoms, 4×4×4 k-mesh, spin-polarised): 33 s on 4 vCPUs (AMD EPYC).", "r²SCAN single point, 140 runs (spin-polarised): from 10 s (20 atoms, 4×4×4 k-mesh) to 38 s (40 atoms, 32 k-points) on 16 vCPUs, summing to 59 min.", "PBEsol single point (20 atoms, 45 k-points, spin-polarised): 13 s on 4 vCPUs (AMD EPYC).", "PBEsol single point (20 atoms, 6×6×6 k-mesh, spin-polarised): 12 s on 16 vCPUs (AMD EPYC).", "PBEsol relaxation (20 atoms, 45 k-points, spin-polarised, 6 steps): 9 s on 16 vCPUs (AMD EPYC).", "PBEsol single point with band energies, 3 runs (20 atoms, 6×6×6 k-mesh, spin-polarised): from 14 s (bands at 9 k-points) to 23 s (bands at 118 k-points) on 16 vCPUs, summing to 55 s.", "PBEsol DFPT permittivity and Born charges with their ground state (20 atoms, 45 k-points, further k-points of its own for the field's response, spin-polarised): 28 s on 16 vCPUs (AMD EPYC).", "phonopy, phonon spectrum and thermal properties from given force constants (20 atoms): 8 s on 4 vCPUs (AMD EPYC).", "phonopy, phonon density of states from given force constants (20 atoms): 4 s on 4 vCPUs (AMD EPYC).", "phonopy, phonon dispersion from given force constants (20 atoms): 2 s on 4 vCPUs (AMD EPYC).", "Together these used 16 vCPU-hours."]}}